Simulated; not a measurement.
{"formula": "SrBi(BF4)F6", "space_group": "P2_1/c", "property": "band gap", "method": {"name": "HSE06, without phonons or spin–orbit coupling, but for the values that name the coupling", "program": "dft"}, "notes": ["The change that spin–orbit coupling makes to the gap is from HSE06 made self-consistent with it.", "Coordinates of k are in the reciprocal axes of the conventional cell."], "structure": {"cell": {"a": 8.761, "b": 10.22, "c": 8.697, "beta": 89.36}, "sites": [["Sr", "4e", 0.1883, 0.0293, 0.2542], ["Bi", "4e", 0.3209, 0.056, 0.7407], ["B", "4e", 0.0615, 0.747, 0.4991], ["F", "4e", -0.0045, 0.1664, 0.1171], ["F", "4e", 0.062, 0.1922, 0.4258], ["F", "4e", 0.0933, 0.0523, 0.7128], ["F", "4e", 0.1427, 0.6695, 0.6021], ["F", "4e", 0.1582, 0.6571, 0.938], ["F", "4e", 0.2868, 0.0672, 0.9698], ["F", "4e", 0.3206, 0.2476, 0.2333], ["F", "4e", 0.3347, 0.636, 0.2492], ["F", "4e", 0.3448, 0.0605, 0.5102], ["F", "4e", 0.4516, 0.5657, 0.7299]], "relaxed_in": "r²SCAN", "starting_structure": "a guess, made by putting other elements into another crystal's structure, and relaxing or resizing it with learned potentials"}, "values": {"band_gap_eV": 4.95, "gap_type": "direct", "valence_top_at": "Γ", "conduction_bottom_at": "Γ", "least_direct_gap_eV": 4.95, "band_gap_with_spin_orbit_eV": 4.99, "least_direct_gap_with_spin_orbit_eV": 4.99}, "ground_state": {"method": "r²SCAN", "program": "dft", "energy_above_hull_meV_per_atom": 0, "band_gap_eV": 3.48, "band_gap_with_spin_orbit_eV": 3.52, "magnetic_order": "none"}, "notes_on_the_results": {"notes": ["The valence bands are as high at the zone-boundary point k = (0.5, 0, 0), to within 0.01 eV."], "on_the_method": {"known_error": "In our tests on ten ionic halides to which it gave 4 to 6 eV, HSE06 was 1.1 to 2.6 eV narrower than the measured band gap."}}, "run_times": {"this_property": ["HSE06 single point with band energies (52 atoms, 8 k-points, bands at 4 k-points): 42 s on 32 vCPUs (AMD EPYC).", "HSE06 single point with band energies (52 atoms, 6 k-points, bands at 1 k-point): 34 s on 16 vCPUs (AMD EPYC).", "HSE06+SOC single point with band energies (52 atoms, 6 k-points, bands at 1 k-point): 2.2 min on 32 vCPUs (AMD EPYC).", "Together these used 1.7 vCPU-hours."]}}